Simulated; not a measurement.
{"formula": "C32H32Br2N4Pd", "space_group": "P-1", "property": "relaxed structure and formation energy", "method": {"name": "r²SCAN+rVV10", "program": "dft", "known_error": "On molecular and organic crystals with hydrogen in our tests, none with a Hubbard U, it put 14 formation energies 0.1 eV per atom below their measured enthalpies, and made volumes 5% too small, on average. Its competing phases and elements may have used any of our builds. Put on one zero, their energies agreed within 0.13 meV per atom in nine of ten, but about one magnetic run in fifty ended in another state."}, "notes": ["DFT took every step of the relaxation. No distortion of lower symmetry was looked for, except any that an order of spins or orbitals brings, so the crystal may be unstable against one.", "The hull is built from a list of measured and predicted phases of these elements, in the same method. Most of those were relaxed by a learned potential and then loosely by DFT, which in a few left the potential's cell as it was.", "In our tests the cohesive energies of 22 transition metals missed by 0.4 eV per atom on average, and a compound carries its elements' errors in proportion.", "The formation energy leaves out zero-point energy, which matters with so much hydrogen, and in our tests those of compounds rich in N–H bonds lay 0.06 to 0.19 eV per atom below their measured enthalpies.", "The cohesive energy is relative to free atoms, and not to free molecules.", "An organic compound can lie far above the hull and still keep, since its bonds change only over high barriers.", "The groups are judged by their atoms' distances, and leave out bonds to metals.", "A label such as N1 counts that element's sites, in the structure's order.", "Our list of phases has no other structure of this formula, so none was compared.", "In a crystal of molecules, the gap in r²SCAN+rVV10 was typically 35 to 45% narrower than by G₀W₀ in our tests."], "caution": "Some of these results are doubtful; see the notes after them.", "structure": {"cell": {"a": 7.515, "b": 8.935, "c": 11.198, "alpha": 94.86, "beta": 98.6, "gamma": 96.75}, "sites": [["N", "2i", 0.0893, 0.141, 0.7512], ["N", "2i", 0.0937, 0.2057, 0.9576], ["H", "2i", 0.0227, 0.0388, 0.7627], ["H", "2i", 0.0363, 0.3658, 0.0902], ["H", "2i", 0.126, 0.6299, 0.5824], ["H", "2i", 0.0915, 0.2647, 0.2988], ["H", "2i", 0.1129, 0.5739, 0.2892], ["H", "2i", 0.2282, 0.7588, 0.2987], ["H", "2i", 0.2542, 0.3066, 0.1208], ["H", "2i", 0.2824, 0.4368, 0.6814], ["H", "2i", 0.2843, 0.6391, 0.4142], ["H", "2i", 0.3153, 0.6524, 0.1117], ["H", "2i", 0.3029, 0.1, 0.3904], ["H", "2i", 0.29, -0.049, 0.6857], ["H", "2i", 0.3864, 0.944, 0.551], ["H", "2i", 0.4239, 0.7014, 0.7511], ["H", "2i", 0.4364, 0.8075, 0.9621], ["H", "2i", 0.4675, 0.0898, 0.6702], ["Pd", "1a", 0, 0, 0], ["C", "2i", 0.0306, 0.6999, 0.5411], ["C", "2i", 0.0359, 0.7325, 0.422], ["C", "2i", 0.0896, 0.1773, 0.6297], ["C", "2i", 0.0915, 0.241, 0.3923], ["C", "2i", 0.1281, 0.2408, 0.8509], ["C", "2i", 0.1523, 0.3355, 0.0488], ["C", "2i", 0.1732, 0.6733, 0.3525], ["C", "2i", 0.2166, 0.3971, 0.8589], ["C", "2i", 0.2127, 0.1158, 0.5638], ["C", "2i", 0.2291, 0.4567, 0.98], ["C", "2i", 0.2112, 0.1487, 0.4441], ["C", "2i", 0.2875, 0.4832, 0.7746], ["C", "2i", 0.3069, 0.6043, 0.0185], ["C", "2i", 0.3454, 0.0195, 0.6205], ["C", "2i", 0.3665, 0.6312, 0.814], ["C", "2i", 0.3748, 0.6916, 0.9341], ["Br", "2i", 0.2867, 0.0008, 0.1369]], "relaxed_in": "r²SCAN+rVV10", "before_relaxation": {"source": "a measured one from the Crystallography Open Database", "space_group": "P-1", "cell": {"a": 7.921, "b": 8.948, "c": 11.167, "alpha": 95.58, "beta": 100.91, "gamma": 99.56}, "sites": [["N", "2i", 0.0791, 0.1411, 0.7501], ["N", "2i", 0.0937, 0.2073, 0.9586], ["H", "2i", 0.0159, 0.0681, 0.7474], ["H", "2i", 0.0556, 0.3711, 0.086], ["H", "2i", 0.097, 0.6597, 0.5942], ["H", "2i", 0.1261, 0.2703, 0.3186], ["H", "2i", 0.169, 0.592, 0.3678], ["H", "2i", 0.1702, 0.7373, 0.2948], ["H", "2i", 0.2436, 0.3217, 0.121], ["H", "2i", 0.2736, 0.4472, 0.6973], ["H", "2i", 0.2924, 0.752, 0.4286], ["H", "2i", 0.3209, 0.6567, 0.1096], ["H", "2i", 0.3261, 0.1428, 0.4239], ["H", "2i", 0.3294, 0.042, 0.7285], ["H", "2i", 0.3541, 0.9574, 0.6018], ["H", "2i", 0.4132, 0.7013, 0.7687], ["H", "2i", 0.4334, 0.8056, 0.971], ["H", "2i", 0.4746, 0.1195, 0.66], ["Pd", "1a", 0, 0, 0], ["C", "2i", 0.0164, 0.7125, 0.5498], ["C", "2i", 0.0344, 0.7474, 0.4333], ["C", "2i", 0.0894, 0.1778, 0.6291], ["C", "2i", 0.1167, 0.2464, 0.3984], ["C", "2i", 0.1245, 0.2418, 0.8528], ["C", "2i", 0.1544, 0.3417, 0.0526], ["C", "2i", 0.1791, 0.7034, 0.3762], ["C", "2i", 0.2149, 0.4023, 0.8631], ["C", "2i", 0.2254, 0.1365, 0.5781], ["C", "2i", 0.2315, 0.4639, 0.9854], ["C", "2i", 0.2357, 0.1713, 0.461], ["C", "2i", 0.283, 0.4893, 0.7803], ["C", "2i", 0.3116, 0.6143, 0.0268], ["C", "2i", 0.3574, 0.0569, 0.6482], ["C", "2i", 0.3651, 0.6398, 0.8232], ["C", "2i", 0.3782, 0.7019, 0.9443], ["Br", "2i", 0.2748, 0.011, 0.1425]]}}, "values": {"formation_energy_eV_per_atom": -0.065, "energy_above_hull_meV_per_atom": 159, "cohesive_energy_eV_per_atom": 4.97, "band_gap_eV": 2.5, "gap_is_direct": false, "least_direct_gap_eV": 2.53, "density_g_per_cm3": 1.67, "volume_Å3_per_atom": 10.34, "magnetic_order": "none", "covalent_groups_of_non_metals_per_formula_unit": {"C16H16N2": 2}, "dimensions_of_bonding": 0, "is_polar": false, "nearest_neighbours_Å": {"N–H": 1.02, "H–C": 1.08, "N–C": 1.31, "C–C": 1.38, "N–Pd": 2.01, "Pd–Br": 2.45}, "neighbours": {"N1": "1 H at 1.02 Å and 2 C at 1.34 and 1.43 Å (C–N–C 126°)", "N2": "2 C at 1.31 and 1.46 Å (110° apart) and 1 Pd at 2.01 Å", "H1": "1 N at 1.02 Å, facing 1 Br at 2.73 Å (N–H···Br 125°)", "H2, H3, H4, H5, H6, H7, H8, H9, H10, H11, H12, H13, H14, H15 and H16": "1 C at 1.08 to 1.10 Å", "Pd": "2 N at 2.01 Å (180° apart) and 2 Br at 2.45 Å [PdN₂Br₂ square]", "C1, C4, C11, C12, C13, C15 and C16": "1 H at 1.08 to 1.09 Å and 2 C at 1.38 to 1.40 Å (C–C–C 118 to 121°)", "C2, C8, C9 and C10": "3 C at 1.38 to 1.50 Å", "C3": "2 C at 1.40 Å and 1 N at 1.43 Å", "C5": "2 N at 1.31 and 1.34 Å and 1 C at 1.46 Å", "C6": "2 H at 1.09 and 1.10 Å (108° apart), 1 N at 1.46 Å and 1 C at 1.49 Å (N–C–C 104°)", "C7 and C14": "3 H at 1.09 to 1.10 Å and 1 C at 1.50 Å", "Br": "1 Pd at 2.45 Å"}, "lowest_mixture_of_other_formulas": [{"formula": "C", "share_of_atoms": 0.387}, {"formula": "CH4", "space_group": "I-43m", "share_of_atoms": 0.317, "formation_energy_eV_per_atom": -0.258, "structure_is_from": "the Materials Project"}, {"formula": "NH4Br", "space_group": "P-43m", "share_of_atoms": 0.169, "formation_energy_eV_per_atom": -0.6, "structure_is_from": "the Materials Project"}, {"formula": "NH3", "space_group": "P2_13", "share_of_atoms": 0.113, "formation_energy_eV_per_atom": -0.365, "structure_is_from": "the Materials Project"}, {"formula": "Pd", "share_of_atoms": 0.014}], "energy_above_that_mixture_meV_per_atom": 159}, "measured": ["The calculation began from the structure of COD 4076977 (Vicente et al., Organometallics, 2002, doi:10.1021/om020365n)."], "notes_on_the_results": {"notes": ["The crystal's relaxation moved far from the starting structure.", "The strongest bonds, judged by their lengths, form separate PdC₃₂N₄H₃₂Br₂ groups, and the shortest contact between those is H–H at 2.36 Å. Between atoms other than H it is C–C at 3.43 Å.", "Started from a learned potential's guess instead, DFT ends with 42 of the 71 atoms over 0.15 Å from the places that are given, by up to 0.96 Å for H, in a cell that is strained by up to 4%. That is 15 meV lower for all 71 atoms together, though on another k-mesh.", "The formation energy is relative to N₂ molecules, H₂ molecules, fcc Pd (ferromagnetic in r²SCAN+rVV10, unlike the real metal; the moments lower that metal by about 10 meV per Pd atom), graphite and solid Br₂.", "No moments survive from a start with parallel spins.", "The band gap is indirect, from the zone-boundary point k = (−0.5, 0.5, 0.5) to the zone-boundary point k = (0, 0.5, −0.5). The least direct gap lies at the zone-boundary point k = (0, 0.5, −0.5). Here k is in the reciprocal axes of the conventional cell."]}, "run_times": {"relaxation_and_ground_state": ["The learned potential PET-MAD, first guess at the structure, which DFT may not use (71 atoms): 53 s on 4 vCPUs (Intel Xeon).", "r²SCAN+rVV10 single point, 2 runs (71 atoms, 12 k-points, spin-polarised): 14 to 16 s each on 16 vCPUs.", "r²SCAN+rVV10 relaxation, 7 runs (71 atoms): from 12 s (12 k-points, 2 steps) to 47 s (12 k-points, 15 steps) on 16 vCPUs, summing to 3.2 min.", "r²SCAN+rVV10 single point with band energies, 2 runs (71 atoms, 12 k-points): 19 s (bands at 66 k-points) and 20 s (bands at 60 k-points) on 16 vCPUs (AMD EPYC).", "Together these used 74 vCPU-minutes."]}}